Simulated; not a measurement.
{"formula": "Mn6Ni16Si7", "space_group": "Fm-3m", "property": "magnetic ground state among collinear orders", "method": {"name": "r²SCAN", "program": "dft", "known_error": "On metals of V to Ni other than oxides and halides in our tests, it told rightly whether a magnet has a net moment or is an antiferromagnet in 82 of 96, made strong magnets' net moments 14% too large on average, and gave moments to 13 of 22 that have no magnetic order. Its competing phases and elements may have used one too. Put on one zero, their energies agreed within 0.13 meV per atom in nine of ten, but about one magnetic run in fifty ended in another state."}, "notes": ["The moments are spins alone, and a site's is that within a sphere whose radius is about 0.4 of its atom's shortest bond.", "A label such as Ni1 counts that element's sites, in the structure's order.", "r²SCAN can give a metal moments that are too large, or that the real one lacks, and can choose the wrong order."], "caution": "Some of these results are doubtful; see the notes after them.", "values": {"magnetic_order": "antiferromagnetic", "kind_of_order_is_decided_in_this_method": true, "net_moment_μB_per_formula_unit": 0.0, "site_moments_μB": {"Mn": [3.91, -3.91], "Ni1": [0.29, -0.29], "Ni2": [0.11, -0.11]}, "list_of_orders": [{"order": "the ground state's order (spins opposed in 2/3 of the Mn–Mn pairs at 3.01 Å, none at 4.26 Å, none at 4.79 Å and 2/3 at 5.66 Å)", "energy_meV_per_magnetic_atom": -24}, {"order": "spins opposed in half of the Mn–Mn pairs at 3.01 Å, all at 4.26 Å, none at 4.79 Å and half at 5.66 Å", "energy_meV_per_magnetic_atom": -21}, {"order": "spins opposed in 2/3 of the Mn–Mn pairs at 3.01 Å, none at 4.26 Å, 2/3 at 4.79 Å and 2/3 at 5.66 Å", "energy_meV_per_magnetic_atom": -20}, {"order": "parallel spins", "energy_meV_per_magnetic_atom": 0}]}, "structure": {"cell": {"a": 11.044}, "sites": [["Mn", "24e", 0.3007, 0, 0], ["Ni", "32f", 0.1179, 0.1179, 0.1179], ["Ni", "32f", 0.3337, 0.3337, 0.3337], ["Si", "4a", 0, 0, 0], ["Si", "24d", 0, 0.25, 0.25]], "relaxed_in": "r²SCAN", "starting_structure": "a measured one from the Crystallography Open Database"}, "measured": ["The measured magnetic order of its Mn atoms is antiferromagnetic, with k = (0, 0, 1), at 4 K, by neutron diffraction, on a powder (Ahmed et al., arXiv:1808.05741, 2018).", "A real order can be non-collinear, or repeat over a longer distance than any of the few arrangements that are calculated."], "ground_state": {"method": "r²SCAN", "program": "dft", "energy_above_hull_meV_per_atom": 0}, "notes_on_the_results": {"notes": ["By their coarse meshes of k-points, the list's energies can be several meV off.", "Spins are opposed in 2/3 of the Mn–Mn pairs at 3.11 Å and in none at 4.40 Å. The spins form alternating (100) layers, 1.1 to 2.2 Å apart.", "This is the lowest state found from 11 collinear starts. The list's distances and energies, per Mn, are from rougher runs with fewer k-points, on the structure relaxed from parallel spins. With the two compared states relaxed and with the full k-points, this state lies 36 meV per Mn below parallel spins. The list leaves out further states, from +8.2 up.", "In its magnetic order, a distortion shifts atoms by up to 0.05 Å, which is averaged out in the structure that is given."]}}